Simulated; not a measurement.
{"what": "Modifying a surface, as before an etch: O replaced by 2 F, on bare MgO(100)", "coverage": "4 exchanges in the cell, which is 2.8 per nm², or 1/4 for each (1×1) cell of the unreconstructed face", "series": "The coverage changes, through 1, 4, 8, 12 and 16 in the cell.", "method": "Plane-wave PAW DFT in our DFT code, with a smooth cutoff centred on 570 eV, a Γ-centred 2×2 mesh, a dipole correction, and Gaussian smearing of 0.02 eV, extrapolated to zero. Slabs and gases were relaxed in r²SCAN+rVV10. RPBE, rev-vdW-DF2 and HSE06 are single points on the r²SCAN+rVV10 structures and lattice, and of those only rev-vdW-DF2 has dispersion. The cell keeps the untreated lattice, so a modified layer can be strained. Energies have no zero-point, thermal or spin–orbit terms, and none is a barrier. Each slab's energy had a search for lower electronic states, spin-polarised ones included (a lighter one in HSE06). Each gas is the lowest of a few shapes, in each functional's own lowest spin, which needn't be the measured ground state.", "starting_surface": "Mg₄₈O₄₈, over 140.8 Å². The slab was cut from the bulk crystal, with 3 planes, of which the lowest is held. Its back is bare and relaxed.", "search": "Basin hopping with short anneals, on the learned potentials PET-MAD-XS and PET-MAD-S (1.6), which have no spin, tried 13,207 structures, with the added atoms on the surface, in its bonds and beneath it. From the lowest, 200 more were tried on another learned potential. The lowest structures with other added elements were also tried here, first on a learned potential. The surface's own atoms could move, but none was added or lost beyond the exchange, which fixes only the net composition. A structure didn't count if a molecule had come off, if two like added atoms had bonded, if one lay among the held atoms, or if it stood over 6 Å above the starting top. DFT calculated 19 of them and relaxed 2, with PET-MAD-S choosing the optimiser's steps. The lowest in this cell needn't be the real surface's form, nor one that it can reach.", "known_errors": "This surface's values haven't been checked against measurements. On elemental metals, r²SCAN+rVV10 overbound 14 measured adatoms by a mean 12% of their bonds (0.41 eV), and RPBE erred by 5%. Against nine measured enthalpies of reactions among main-group gases, the bare electronic energies were off by a mean 2% (0.16 eV) in r²SCAN+rVV10, 8% in RPBE, 5% in rev-vdW-DF2 and 2% in HSE06. Against four of tungsten's fluorides, which also lack spin–orbit coupling, r²SCAN+rVV10 overbound by a mean 7% (0.9 eV). Removal energies haven't been checked against measurements, and aren't etch rates. They can jump by several eV between coverages, with how well the hole heals. Of about 1,600 whose remaining atoms another calculation also reached, a fifth were over 10% lower with the rest in its lowest known form. RPBE's removal energies can be far below the others'. In one test each on Si, TiN and HfO₂, relaxing the slabs in RPBE at its own volume raised them by 1, 5 and 19% (up to 0.65 eV), which closed under a fifth of that difference. A second search, twice as hard and from another seed, ended over 0.05 eV a cell above or below the first in 3 of 78 plain overlayers, and in 33 of 76 rebuilt layers. Those 33 differed by a median 3% of the mean reaction energy (0.04 eV), and four by over 10%. On the same structures and one k-point, VASP differed from our DFT code by a mean 0.7% in both 173 reaction energies (0.01 eV) and 100 removal energies (0.03 eV). Lower structures can still have been missed. A rebuilt layer's shift of levels depends on the structure that its search ended in, which all the methods share. In 76 such layers a second search moved it by a mean 22% (0.24 eV) in r²SCAN+rVV10, and by up to 2 eV, with a change of sign. It moved 78 plain overlayers' shifts by a mean 4%, and seven of those by 0.05 to 0.5 eV.", "lowest_structure_in_r²SCAN+rVV10": "Back bonds broken in the cell, besides those of the atoms that were exchanged: 1. Added atoms that lie beneath a neighbour: 0. Atoms other than H, N, O, S and halogens that lie over 1.2 Å from the starting places that they best match: 1 Mg (up to 1.9 Å; 1 lifted by over 1.5 Å, and at most 1.9).", "reaction_energies_eV (negative is downhill)": [{"reaction": "O(surface) + 2 HF(g) → 2 F(surface) + H₂O(g)", "mean_from_the_starting_surface": {"r²SCAN+rVV10": -2.2, "RPBE": -1.83, "rev-vdW-DF2": -1.99, "HSE06": -2.02}, "methods_on_its_sign": "they agree", "mean_from_1_to_4_in_the_cell": {"r²SCAN+rVV10": -2.43, "RPBE": -2.05, "rev-vdW-DF2": -2.22, "HSE06": -2.25}}, {"reaction": "O(surface) + F₂(g) → 2 F(surface) + 1/2 O₂(g)", "mean_from_the_starting_surface": {"r²SCAN+rVV10": -5.34, "RPBE": -4.86, "rev-vdW-DF2": -4.99, "HSE06": -5.22}, "methods_on_its_sign": "they agree"}], "taking_off_an_atom": {"about": "The energy to take one atom of the surface into the gas, alone or with ligands from within 5 Å. PET-MAD-S ranked up to 12 unlike atoms that have enough within that reach, mostly with only their own and the nearest others, and DFT relaxed what the easiest of those left behind. That had no further search, so each value is an upper bound on its reaction's energy in this cell. A lone atom was taken from a modified site. Bonds and moves are net changes, since a like atom can drop into the hole. Only these products were tried.", "from_this_surface": [{"leaves_as": "MgF₂(g)", "its_unpaired_electrons_in_r²SCAN+rVV10": 0, "energy_eV": {"r²SCAN+rVV10": 5.33, "RPBE": 3.86, "rev-vdW-DF2": 4.71, "HSE06": 4.72}, "methods_on_the_sign": "they agree", "bonds_cut": {"Mg–F": 4}, "net_bonds_gained_by_the_rest": {"Mg–F": 2}, "its_ligands": "It had 2 of its 2 ligands already.", "atoms_tried": 5, "largest_move_of_the_rest_Å": 1.71}]}, "the_modified_layer": {"about": "All in r²SCAN+rVV10, as means over each group. For the surface's own atoms, two numbers are the values before and after the modification. Bonds are judged by distance. A back bond joins two of the starting surface's atoms, other than H and terminal groups, and counts as broken once it's 25% longer or another atom has gone into it. ICOHP (more negative for a stronger covalent bond, and not a bond energy) and the bond order ICOBI come from our DFT code's own, still provisional projection, and compare only between bonds of the same elements. Bader's charges are left out where their basins are in doubt. Löwdin's depend on the projection, and show only trends.", "added_atoms": [{"atoms": "4 F, bonded to 4 Mg", "height_over_those_Å": 0.28, "Bader_charge_e": -0.94, "Löwdin_charge_e": -0.77, "F–Mg": {"length_Å": 2.083, "range_Å": [1.99, 2.17], "ICOHP_eV": -0.98, "ICOBI": 0.08}}, {"atoms": "4 F, bonded to 2 Mg", "height_over_those_Å": 0.8, "Bader_charge_e": -0.9, "Löwdin_charge_e": -0.8, "F–Mg": {"length_Å": 1.945, "ICOHP_eV": -1.45, "ICOBI": 0.14}}], "lowest_and_highest_added_atom_over_the_starting_top_Å": [-0.18, 1.8], "mean_distance_to_the_nearest_like_added_atom_Å": {"F": 2.59}, "the_surface's_atoms": [{"atoms": "8 Mg, bonded to 1 F of the added atoms", "rise_Å": -0.03, "Bader_charge_e": [1.74, 1.75], "change_of_Löwdin_charge_e": 0.02, "back_bonds_an_atom": {"before": 5.5, "kept": 4.5, "lost_in_the_exchange": 1.0}, "kept_back_bonds": {"to": "O", "length_Å": [2.098, 2.08], "ICOHP_eV": [-1.39, -1.45], "ICOBI": [0.151, 0.158]}}, {"atoms": "4 Mg, bonded to 3 F of the added atoms", "rise_Å": 0.22, "Bader_charge_e": [1.74, 1.77], "change_of_Löwdin_charge_e": 0.04, "back_bonds_an_atom": {"before": 5.0, "kept": 3.0, "lost_in_the_exchange": 2.0}, "kept_back_bonds": {"to": "O", "length_Å": [2.092, 2.14], "ICOHP_eV": [-1.34, -1.3], "ICOBI": [0.156, 0.153]}}, {"atoms": "1 lifted Mg, bonded to 4 F of the added atoms", "rise_Å": 1.87, "Bader_charge_e": [1.74, 1.8], "change_of_Löwdin_charge_e": 0.14, "back_bonds_an_atom": {"before": 5.0, "kept": 0.0, "broken": 1.0, "lost_in_the_exchange": 4.0}}], "broken_back_bonds_in_the_cell": 1}, "levels_eV": {"about": "The edges are the highest filled and lowest empty levels on the mesh, from the vacuum over the top face. The whole slab's are often states of its untreated back, so the upper half's take only levels with a third or more of their weight above about the starting slab's middle, and can jump by 1 eV or more as a level crosses that share. They are a thin slab's, which may be surface states, and aren't the bulk's ionisation energy or electron affinity.", "edges": {"r²SCAN+rVV10": {"before": {"whole_slab": [-5.46, -1.36], "upper_half": [-5.46, -1.36]}, "after": {"whole_slab": [-6.42, -2.18], "upper_half": [-6.44, -1.55]}}, "HSE06": {"before": {"whole_slab": [-6.11, -1.23], "upper_half": [-6.11, -1.23]}, "after": {"whole_slab": [-7.13, -2.09], "upper_half": [-7.13, -1.45]}}}, "rise_of_the_vacuum_level_over_the_held_atoms'_potential": {"r²SCAN+rVV10": 0.93, "RPBE": 0.91, "rev-vdW-DF2": 0.88, "HSE06": 0.98}}, "other_structures": {"others_that_r²SCAN+rVV10_relaxed_to_within_0.01_to_0.2_eV_a_cell": 0, "some_with_other_sites_or_bonds (which needn't be the next lowest)": [{"r²SCAN+rVV10_energy_above_this_one_eV_a_cell": 2.13, "added_atoms": "4 F bonded to 2 Mg; 4 F bonded to 5 Mg. Broken bonds of the surface's own: 0."}]}, "structure": {"about": "Relaxed in r²SCAN+rVV10, in Cartesian Å, and without its 32 deepest atoms.", "cell": [[11.866, 0.0, 0.0], [0.0, 11.866, 0.0], [0.0, 0.0, 24.0]], "added": ["F 2.95 10.85 8.04", "F 4.90 8.89 8.04", "F 2.95 6.94 8.04", "F 0.99 8.89 8.04", "F 1.32 10.52 6.06", "F 4.57 10.52 6.06", "F 1.32 7.26 6.06", "F 4.58 7.26 6.06"], "others": ["Mg 2.95 8.89 8.07", "Mg 2.95 0.04 6.42", "Mg 2.95 5.88 6.42", "Mg 5.96 8.89 6.42", "Mg 11.80 8.89 6.42", "O 1.45 1.47 6.26", "O 4.45 1.47 6.26", "O 7.39 10.39 6.26", "O 7.39 7.39 6.26", "O 1.45 4.45 6.26", "O 4.45 4.45 6.26", "O 10.37 10.39 6.26", "O 10.37 7.39 6.26", "O 7.42 1.49 6.23", "O 10.35 1.49 6.23", "O 7.42 4.42 6.23", "O 10.35 4.42 6.23", "Mg 8.88 8.89 6.22", "Mg 2.95 2.96 6.22", "Mg 11.84 2.96 6.21", "Mg 5.92 2.96 6.21", "Mg 8.88 11.86 6.21", "Mg 8.88 5.92 6.21", "Mg 8.88 2.96 6.19", "Mg 11.77 0.07 6.19", "Mg 5.99 0.07 6.19", "Mg 11.77 5.84 6.19", "Mg 5.99 5.84 6.19", "O 11.86 8.89 4.17", "O 5.90 8.89 4.17", "O 2.95 5.94 4.16", "O 2.95 11.84 4.16", "O 8.88 8.89 4.14", "O 2.95 2.96 4.14", "Mg 4.42 1.46 4.14", "Mg 4.42 4.46 4.14", "Mg 7.38 7.42 4.14", "Mg 7.38 10.37 4.14", "Mg 10.38 7.42 4.14", "Mg 10.38 10.37 4.14", "Mg 1.47 1.46 4.14", "Mg 1.47 4.46 4.14", "O 11.85 2.96 4.13", "O 5.91 2.96 4.13", "O 8.88 11.86 4.13", "O 8.88 5.93 4.13", "O 11.84 0.00 4.12", "O 5.92 0.00 4.12", "O 11.84 5.92 4.12", "O 5.92 5.92 4.12", "O 8.88 2.96 4.11", "Mg 7.40 1.48 4.10", "Mg 7.40 4.44 4.10", "Mg 10.36 1.48 4.10", "Mg 10.36 4.44 4.10", "Mg 1.50 10.34 4.08", "Mg 1.50 7.44 4.08", "Mg 4.40 7.44 4.08", "Mg 4.40 10.34 4.08", "O 2.95 8.89 4.06"]}, "run_times": ["r²SCAN+rVV10 relaxation of the starting surface in our DFT code, with other functionals' single points (96 atoms): 592 s on 16 vCPUs (AMD EPYC).", "r²SCAN+rVV10 relaxations of a gas in our DFT code, with other functionals' single points, 5 runs (2 to 3 atoms): 143 to 1,851 s each on 8 vCPUs (AMD EPYC, Intel Xeon).", "relaxations with the treatment undone, on the learned potential PET-MAD-S (1.6): 93 s on 16 vCPUs (Intel Xeon).", "HSE06 single points in our DFT code, from r²SCAN+rVV10's states, 2 runs (96 to 100 atoms): 1,001 to 2,222 s each on 32 vCPUs (AMD EPYC 9755).", "basin hopping on the learned potentials PET-MAD-XS and PET-MAD-S (1.6), 2 runs (100 atoms): 1,617 to 1,954 s each on 16 vCPUs (AMD EPYC, Intel Xeon).", "random changes to structures, with no calculation: 6 s on 4 vCPUs (Intel Xeon).", "relaxations with a learned potential, and not DFT, 2 runs (100 atoms): 1 to 23 s each on one shared H100.", "r²SCAN+rVV10 relaxations of a coverage's candidates in our DFT code, with other functionals' single points (100 atoms): 1,751 s on 16 vCPUs (Intel Xeon 6975P-C).", "r²SCAN+rVV10 relaxations of the surfaces that products leave behind, in our DFT code, with other functionals' single points (97 atoms): 778 s on 16 vCPUs (Intel Xeon)."]}